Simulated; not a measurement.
{"formula": "YScZn", "space_group": "P6_3/mmc", "property": "relaxed structure and formation energy", "method": {"name": "r²SCAN", "program": "dft", "known_error": "On alloys and other crystals with few anions or none in our tests, it missed measured formation enthalpies by 0.05 eV per atom and volumes by 1.5% on average. Its competing phases and elements may have used any of our builds. Put on one zero, their energies agreed within 0.13 meV per atom in nine of ten, but about one magnetic run in fifty ended in another state."}, "notes": ["A learned potential took the relaxation's first steps, and DFT finished it. No distortion of lower symmetry was looked for, except any that an order of spins or orbitals brings, so the crystal may be unstable against one.", "The hull is built from a list of measured and predicted phases of these elements, in the same method. Most of those were relaxed by a learned potential and then loosely by DFT, which in a few left the potential's cell as it was.", "In our tests the cohesive energies of 22 transition metals missed by 0.4 eV per atom on average, and a compound carries its elements' errors in proportion.", "The formation energy is relative to hcp Y (ferromagnetic in r²SCAN, unlike the real metal; the moments lower that metal by about 40 meV per Y atom), hcp Sc (ferromagnetic in r²SCAN, unlike the real metal; the moments lower that metal by about 40 meV per Sc atom) and hcp Zn."], "caution": "Some of these results are doubtful; see the notes after them.", "structure": {"cell": {"a": 4.973, "c": 6.415}, "sites": [["Y", "2c", "1/3", "2/3", 0.25], ["Sc", "2a", 0, 0, 0], ["Zn", "2d", "1/3", "2/3", 0.75]], "relaxed_in": "r²SCAN", "before_relaxation": {"source": "a calculated one from the Alexandria database", "space_group": "P6_3/mmc", "cell": {"a": 4.999, "c": 6.413}, "sites": [["Y", "2c", "1/3", "2/3", 0.25], ["Sc", "2a", 0, 0, 0], ["Zn", "2d", "1/3", "2/3", 0.75]]}}, "values": {"formation_energy_eV_per_atom": -0.245, "energy_above_hull_meV_per_atom": 40, "cohesive_energy_eV_per_atom": 3.45, "band_gap_eV": 0.0, "states_at_fermi_level_per_eV_per_atom": 0.24, "unenhanced_sommerfeld_coefficient_mJ_per_K2_per_mol_of_atoms": 0.58, "density_g_per_cm3": 4.82, "volume_Å3_per_atom": 22.9, "magnetic_order": "none", "dimensions_of_bonding": 3, "is_polar": false, "nearest_neighbours_Å": {"Y–Zn": 2.87, "Sc–Sc": 3.21}, "neighbours": {"Y": "5 Zn (3 at 2.87 and 2 at 3.21 Å) and 6 Sc at 3.29 Å", "Sc": "2 Sc at 3.21 Å, 6 Y at 3.29 Å and 6 Zn at 3.29 Å", "Zn": "5 Y (3 at 2.87 and 2 at 3.21 Å) and 6 Sc at 3.29 Å"}, "lowest_mixture_of_other_formulas": [{"formula": "Sc2Zn", "space_group": "Pnma", "share_of_atoms": 0.5, "formation_energy_eV_per_atom": -0.295, "structure_is_from": "OQMD"}, {"formula": "Y2Zn", "space_group": "Pnma", "share_of_atoms": 0.5, "formation_energy_eV_per_atom": -0.273, "structure_is_from": "OQMD"}], "energy_above_that_mixture_meV_per_atom": 40}, "notes_on_the_results": {"notes": ["The states at the Fermi level are averaged over about 0.1 eV. Its bands overlap so little that this average may be what gives it most of them, so they and the Sommerfeld coefficient are only rough.", "Another structure of this formula, one from OQMD in space group Pnma, lies 36 meV per atom below the crystal. That structure has a formation energy of −0.280 eV per atom and 23.0 Å³ per atom, and is listed with 12 atoms in its primitive cell. On its own mesh of k-points, that structure's gap is zero in r²SCAN.", "No lower state came from starting with parallel or opposed spins.", "It has no gap, as the valence and conduction bands overlap, by at least 0.20 eV."]}, "run_times": {"relaxation_and_ground_state": ["The learned potential PET-MAD, first guess at the structure, which DFT may not use (6 atoms): 12 s on 4 vCPUs (Intel Xeon).", "r²SCAN single point, 12 runs: from 7 s (6 atoms, 294 k-points, light settings) to 74 s (12 atoms, 144 k-points, spin-polarised, light settings) on 4 vCPUs (Intel Xeon), summing to 5.0 min.", "r²SCAN relaxation (6 atoms, 384 k-points, 5 steps): 21 s on 4 vCPUs (Intel Xeon).", "r²SCAN single point with band energies, 3 runs (6 atoms, 384 k-points): from 9 s (bands at 22 k-points) to 15 s (bands at 146 k-points) on 4 vCPUs (Intel Xeon), summing to 35 s.", "r²SCAN single point with band energies (6 atoms, 384 k-points, bands at 446 k-points): 8 s on 16 vCPUs (Intel Xeon).", "Together these used 27 vCPU-minutes."]}}